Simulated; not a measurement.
{"step": "Zr(CH3C(CH2)CH3)I3* → ZrI3* + CH3C(CH2)CH3*", "face": "D0₂₃-ZrAl₃(110)", "about": "Part of a network of reactions for the thermal atomic layer deposition of ZrAl3 on itself. The slab was cut from the crystal at rev-vdW-DF2's lattice (a = 4.007, c = 17.296 Å), and is 8.6 Å thick, with its lowest 57% of atoms held and Al outermost. In rev-vdW-DF2 it had the lowest surface energy of 26 endings of 5 low-index faces that aren't polar, each in its smallest cell, at chemical potentials midway between those of the film's equilibria with its two neighbouring solids. In rev-vdW-DF2's tests of this slab with Cl, CO and an adatom, a finer k-mesh than the energies' moved an energy of adsorption by up to 0.03 eV (1.9%), a wider cell (where the site was the same) by 0.01 eV (0.7%), and more held layers by 0.05 eV (3.6%), where the percentages are of those energies' mean size. The film is taken to be this form of the crystal, though it may grow in another, or be amorphous.", "method": "Plane-wave PAW DFT in our DFT code. rev-vdW-DF2 made the structures and vibrations, from starts that learned potentials proposed, and r²SCAN+rVV10, optB88-vdW and RPBE are single points on those structures. optB88-vdW is close kin to rev-vdW-DF2, so their agreement shows little, and RPBE has no dispersion, so it binds large fragments too weakly. A star marks what is adsorbed. Each fragment is alone in its cell on a clean face, where a film that grows is crowded and rough. Energies are electronic, with no zero-point energy unless they say so. The slab is Al66Zr18, with its lowest 48 atoms held, in a cell of 1.47 nm² by 27.5 Å, with a dipole correction. Its k-mesh is 2×2 shifted for structures and 3×3 shifted for energies, which are extrapolated from a Gaussian smearing of 0.2 eV. Each energy had a search for lower electronic states. rev-vdW-DF2's also tested for a magnet, and the other methods have spin only where it found one. Wavenumbers are with the slab held still, so by the reduced mass the stretch of a bond to one of its atoms is too low, by up to about half where that atom is much the lighter. Reactants and products are each at their lowest found, and apart, from runs that aren't among those timed here. Atoms count as bonded within 1.22 times the sum of their covalent radii plus 0.1 Å, and hollows of different stacking aren't told apart.", "search": "The learned potential PET-MAD began 32 scans, and refined the lowest, which it also tried at 24 other places. Another learned potential climbed from 32 copies of the lowest tops. DFT tried 3 of the lowest paths, and a lower one may exist. Moves between sites and conformers are taken to be faster than the step. One calculator jumped between all these structures, which is the likely cause of any warning on its trajectory's energy.", "known_errors": ["Against 15 barriers of small molecules on Ru, Rh, Ir and NiAl, derived from measurements (three are those of functionals that match molecular beams, one of them RPBE), the mean absolute error was 0.41 eV (46% of the mean size) in rev-vdW-DF2, 0.50 (55%) in r²SCAN+rVV10, 0.35 (39%) in optB88-vdW and 0.16 (18%) in RPBE. On average rev-vdW-DF2 put the 7 from the gas 0.56 eV (77%) too low, the 5 splittings on the surface 0.29 eV (31%) too low and the 3 recombinations 0.28 eV (22%) too high. In rev-vdW-DF2, 29 differences between them of over 0.2 eV (0.87 on average) were 58% off, and 86% had the right sign. So rev-vdW-DF2 missed our pass mark (0.2 eV and 25%, with differences under 50% off and 85% right in sign). RPBE met it. Trends between faces are barely tested. No measured case had a halogen, a precursor or a large ligand, or was on Mo or a silicide.", "In all 26 whole reactions that were checked against tabulated enthalpies (of metal halides, carbonyls and RuO₄), all four methods put the way from the gaseous precursor to the film too far uphill, by a mean 1.6 to 1.9 eV a molecule (47% to 57% of the mean size). Their spread doesn't show this error, and how it's shared among the steps is unknown.", "A random 162 steps were searched again on PET-MAD alone, about three times as hard and from another seed. In rev-vdW-DF2 its top was over 0.1 eV lower (about 14% of a typical barrier) in 24, and that much higher in 11. Only 10 of the lower ones were converged saddles that lead to the products, and those were at most 0.5 eV lower.", "As a test of the program alone, VASP made r²SCAN+rVV10 single points on the same structures for 1099 steps of smaller fragments without spin. Its barriers differed from our DFT code's by a mean 0.004 eV (0.6% of their mean size), and by at most 0.03."], "outcome": "On the lowest proposed path DFT couldn't converge this step's saddle, so the barrier is only an estimate, which may be too high or too low. The top is no stationary point: DFT relaxed it with its reacting coordinates held where PET-MAD's path was highest, and with springs on any other bond within the adsorbate that was about to part. ", "reaction_energy_eV": {"rev-vdW-DF2": 0.26, "r²SCAN+rVV10": 0.37, "optB88-vdW": 0.21, "RPBE": -0.1, "signs": "differ, but only by RPBE's"}, "in_rev-vdW-DF2": {"apart": {"Zr(CH3C(CH2)CH3)I3*": "Zr to 4 Al and 1 Zr; C to 1 Al (×2); I to 1 Al (×3)", "ZrI3*": "Zr to 5 Al; I to 1 Al (×3)", "CH3C(CH2)CH3*": "C to 1 Al (×2)"}, "at_the_top": {"bonds_to_the_slab_Å": {"Zr1–Al(s)": [2.94, 3.08, 3.16, 3.25], "Zr1–Zr(s)": [3.03], "I14–Al(s)": [2.8], "I15–Al(s)": [3.03], "I16–Al(s)": [2.79]}, "own_bonds_Å": {"C2–C5": 1.35, "C5–C6": 1.5, "C5–C10": 1.5, "Zr1–I14": 2.97, "Zr1–I15": 2.84, "Zr1–I16": 2.95}, "bader_charge_e": -0.69, "bader_charges_e": {"Zr1": 1.21, "C2": -0.13, "C5": -0.01, "C6": 0.02, "C10": 0.01, "I14": -0.65, "I15": -0.58, "I16": -0.64}, "work_function_eV": {"clean": 4.21, "with_it": 4.0}, "d_band_centre_of_the_bonded_atoms_when_clean_eV": 1.24, "largest_move_of_a_slab_atom_Å": 0.16, "wavenumbers_cm-1": "26i 19 21 26 38 48 58 64 68 76 80 85 94 97 122 128 153 158 184 215 376 420 436 714 805 869 931 953 977 1044 1056 1264 1351 1358 1377 1410 1422 1430 1442 1614 2908 2924 2964 2970 2996 3017 3032 3128", "structure_Å": "Zr1 0.00 0.00 1.58; C2 0.95 -2.90 3.26; H3 1.74 -2.19 3.51; H4 1.16 -3.60 2.44; C5 -0.14 -3.05 4.04; C6 -0.37 -2.22 5.26; H7 -1.37 -1.76 5.25; H8 -0.32 -2.86 6.16; H9 0.38 -1.43 5.37; C10 -1.17 -4.10 3.74; H11 -0.86 -4.76 2.91; H12 -1.35 -4.73 4.63; H13 -2.13 -3.64 3.49; I14 -0.43 2.73 2.65; I15 -2.62 -0.58 2.51; I16 2.71 0.40 2.65; Zr(s) 0.14 0.12 -1.45; Al(s) 2.61 -0.42 -0.01; Al(s) 0.66 -2.42 0.03; Al(s) -2.50 0.63 -0.26; Al(s) -0.43 2.72 -0.15"}}, "run_times": ["a search for a fragment's poses with the learned potential PET-MAD (100 atoms): 905 s on 16 vCPUs (AMD EPYC).", "a search for a step's saddles with the learned potential PET-MAD (100 atoms): 1,755 s on 16 vCPUs (AMD EPYC).", "rev-vdW-DF2 search for a saddle and its ends in our DFT code, with the learned potential PET-MAD choosing the steps (100 atoms): 7,336 s on 16 vCPUs (Intel Xeon).", "rev-vdW-DF2 relaxation of a slab in our DFT code (84 atoms): 34 s on 16 vCPUs (Intel Xeon).", "rev-vdW-DF2 single point on a slab in our DFT code, with a search for lower electronic states, 3 runs (84 to 100 atoms): 20 to 343 s each on 16 vCPUs (AMD EPYC).", "r²SCAN+rVV10 single point on a slab in our DFT code, with a search for lower electronic states, 2 runs (84 to 100 atoms): 112 to 450 s each on 16 vCPUs (AMD EPYC, Intel Xeon).", "optB88-vdW single point on a slab in our DFT code, with a search for lower electronic states, 2 runs (84 to 100 atoms): 43 to 71 s each on 16 vCPUs (AMD EPYC).", "RPBE single point on a slab in our DFT code, with a search for lower electronic states, 2 runs (84 to 100 atoms): 30 to 31 s each on 16 vCPUs (AMD EPYC).", "searches for saddles and their ends with a learned potential, and not DFT (100 atoms): 19 s on one shared H100.", "rev-vdW-DF2 force constants of an adsorbate by finite differences in our DFT code, 3 runs (100 atoms): 398 to 1,141 s each on 16 vCPUs (AMD EPYC, Intel Xeon)."]}